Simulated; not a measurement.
{"formula": "AgF", "space_group": "P6_3/mmc", "property": "relaxed structure and formation energy", "method": {"name": "r²SCAN", "program": "dft", "known_error": "On oxides and halides in our tests, it missed measured formation enthalpies by 0.07 eV per atom and volumes by 1% on average. Its competing phases and elements may have used any of our builds. Put on one zero, their energies agreed within 0.13 meV per atom in nine of ten, but about one magnetic run in fifty ended in another state."}, "notes": ["A learned potential took the relaxation's first steps, and DFT finished it. No distortion of lower symmetry was looked for, except any that an order of spins or orbitals brings, so the crystal may be unstable against one.", "The hull is built from a list of measured and predicted phases of these elements, in the same method. Most of those were relaxed by a learned potential and then loosely by DFT, which in a few left the potential's cell as it was.", "In our tests the cohesive energies of 22 transition metals missed by 0.4 eV per atom on average, and a compound carries its elements' errors in proportion.", "A crystal with this formula and space group has been made, but this one began from another, predicted structure, and needn't have the same arrangement of atoms.", "The formation energy is relative to fcc Ag and F₂ molecules.", "r²SCAN puts Cu's and Ag's filled d levels too high, so such a compound's gap is typically 1 to 2 eV too narrow, and can close."], "caution": "Some of these results are doubtful; see the notes after them.", "structure": {"cell": {"a": 4.117, "c": 4.861}, "sites": [["Ag", "2c", "1/3", "2/3", 0.25], ["F", "2d", "1/3", "2/3", 0.75]], "relaxed_in": "r²SCAN", "before_relaxation": {"source": "a calculated one from the Alexandria database", "space_group": "P6_3/mmc", "cell": {"a": 4.199, "c": 4.983}, "sites": [["Ag", "2c", "1/3", "2/3", 0.25], ["F", "2d", "1/3", "2/3", 0.75]]}}, "values": {"formation_energy_eV_per_atom": -1.061, "energy_above_hull_meV_per_atom": 98, "cohesive_energy_eV_per_atom": 2.94, "band_gap_eV": 0.23, "gap_is_direct": false, "least_direct_gap_eV": 0.67, "density_g_per_cm3": 5.9, "volume_Å3_per_atom": 17.84, "magnetic_order": "none", "dimensions_of_bonding": 3, "is_polar": false, "nearest_neighbours_Å": {"Ag–F": 2.38}, "neighbours": {"Ag": "5 F (3 at 2.38 and 2 at 2.43 Å) [AgF₅ trigonal bipyramid]", "F": "5 Ag (3 at 2.38 and 2 at 2.43 Å)"}, "shortest_distances_of_other_pairs_Å": {"Ag–Ag": 3.4}, "lowest_mixture_of_other_formulas": [{"formula": "Ag5F4", "space_group": "C2/m", "share_of_atoms": 0.562, "formation_energy_eV_per_atom": -1.064, "structure_is_from": "our own calculations"}, {"formula": "Ag3F4", "space_group": "I-42d", "share_of_atoms": 0.438, "formation_energy_eV_per_atom": -1.241, "structure_is_by_analogy": true}], "energy_above_that_mixture_meV_per_atom": 81}, "measured": ["Measured on AgF (rocksalt, Fm-3m): band gap 2.8 eV (indirect).", "Measured on AgF (phase not stated): band gap 2.8 eV (single crystal, indirect).", "Measured on AgF (Fm-3m): band gap 2.8 eV.", "Measured on AgF (Fm-3m): cohesive energy 571 kJ/mol (heats of formation).", "Measured on AgF (NaCl type, Fm-3m): cohesive energy 135.5 kcal/mol, or 2.938 eV per atom.", "Measured on AgF (Fm-3m): cohesive energy 136 kcal/mol (six-coordinate structure).", "Measured on AgF (Fm-3m): density 7.076 g/cm³ (293 K).", "Measured on AgF (rock salt (B1), Fm-3m): density 7.076 g/cm³.", "Measured on AgF (NaCl type, Fm-3m): formation enthalpy -48.5 kcal/mol (298 K).", "Measured on AgF (Fm-3m): formation enthalpy -204.6 kJ/mol (298 K).", "Measured on AgF (rock salt (B1), Fm-3m): formation enthalpy -204.6 kJ/mol, or -1.06 eV/atom (298.15 K).", "Measured on AgF (Fm-3m): smallest direct gap 4.63 eV (single crystal, direct transition at zone centre).", "Measured on AgF (Fm-3m): volume 14.89 Å³/atom (diffraction)."], "notes_on_the_results": {"notes": ["With a gap as narrow as this crystal's, r²SCAN can put the wrong valley lowest, as it does in Ge.", "Through its 5 F, Ag shares edges with 6 Ag, and corners with 8 Ag (Ag–F–Ag 120 to 180°).", "The crystal lies 98 meV per atom above another structure of this formula, one from our own calculations in space group P6_3/mmc too but with its atoms arranged differently. That structure has a formation energy of −1.159 eV per atom and 14.1 Å³ per atom, and is listed with 4 atoms in its primitive cell. On its own mesh of k-points, that structure's gap is 0.2 eV in r²SCAN (a full calculation, which looks between those k-points, may find it up to 1 eV narrower, or closed).", "Another structure of this formula, a measured one (COD 9008598) in space group Fm-3m, lies 78 meV per atom below the crystal.", "No lower state came from starting with parallel or opposed spins.", "The band gap is indirect, from H to Γ. The least direct gap lies at Γ."]}, "run_times": {"relaxation_and_ground_state": ["The learned potential PET-MAD, first guess at the structure, which DFT may not use (4 atoms): 13 s on 4 vCPUs (AMD EPYC).", "r²SCAN single point, 8 runs: from 6 s (4 atoms, 180 k-points, light settings) to 11 s (8 atoms, 108 k-points, spin-polarised, light settings) on 4 vCPUs (Intel Xeon), summing to 65 s.", "r²SCAN relaxation (4 atoms, 294 k-points, 7 steps): 12 s on 4 vCPUs (Intel Xeon).", "r²SCAN single point with band energies, 3 runs (4 atoms, 448 k-points): from 6 s (bands at 18 k-points) to 9 s (bands at 151 k-points) on 4 vCPUs (Intel Xeon), summing to 22 s.", "Together these used 7.5 vCPU-minutes."]}}